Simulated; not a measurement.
{"formula": "Cr2XeF10", "space_group": "P-1", "property": "surface energy and band edges", "of": {"face": "(0 1 0)", "termination": "half a plane of F, with Xe at 1.92 Å, F at 2.35 Å, 2 F at 2.75 Å, CrF3 at 3.15 Å, F at 3.29 Å, F at 3.37 Å, half a plane of F at 3.61 Å and 2 Cr at 3.97 Å beneath it as cut"}, "method": {"name": "r²SCAN+U+rVV10 (U = 1 eV on Cr) on a slab", "program": "dft"}, "notes": ["The cut isn't flat, but goes round some atoms.", "The cut breaks 2.4 Cr–F (2.00 Å) bonds per nm², for the two new faces together.", "In the slab, the orbitals that have a U started from the crystal's own filling. The free atoms were slightly shaken. The outer ions' other fillings weren't searched, and one may lie lower.", "The slab is bare and stoichiometric. A learned potential (PET-OMat) chose its cut and starting positions, from which r²SCAN+U+rVV10 relaxed it.", "The values leave out spin–orbit coupling.", "The remaining notes are on the crystal's structure and ground state.", "In our tests on five chlorides and bromides, the gap in r²SCAN with a U was up to 1.5 eV too narrow. We have tested no fluoride, whose gap may be several eV too narrow.", "r²SCAN+U+rVV10 can choose the wrong magnetic order, or give one to a crystal that really has none."], "caution": "Some of these results are doubtful; see the notes after them.", "values": {"surface_energy_J_per_m2": null, "ionisation_energy_eV": null, "electron_affinity_eV": null}, "structure": {"cell": {"a": 8.357, "b": 9.118, "c": 10.274, "alpha": 77.2, "beta": 81.1, "gamma": 87.84}, "sites": [["Cr", "2i", 0.0856, 0.3406, 0.2085], ["Cr", "2i", 0.1039, 0.7443, 0.0608], ["Cr", "2i", 0.2143, 0.2522, 0.5241], ["Cr", "2i", 0.2899, 0.0802, 0.8749], ["Xe", "2i", 0.2999, 0.8784, 0.4301], ["Xe", "2i", 0.4223, 0.4843, 0.7745], ["F", "2i", 0.0554, 0.6496, 0.926], ["F", "2i", 0.0611, 0.5635, 0.1845], ["F", "2i", 0.0674, 0.1275, 0.5109], ["F", "2i", 0.0895, 0.654, 0.6744], ["F", "2i", 0.0946, 0.3886, 0.5781], ["F", "2i", 0.1066, 0.1494, 0.2291], ["F", "2i", 0.1036, 0.8394, 0.1871], ["F", "2i", 0.1306, 0.2233, 0.9204], ["F", "2i", 0.1291, 0.9287, 0.9263], ["F", "2i", 0.2213, 0.3493, 0.3395], ["F", "2i", 0.2154, 0.1389, 0.7056], ["F", "2i", 0.2541, 0.3927, 0.0827], ["F", "2i", 0.262, 0.6787, 0.4023], ["F", "2i", 0.3068, 0.7059, 0.0277], ["F", "2i", 0.3375, 0.0457, 0.0348], ["F", "2i", 0.3617, 0.0925, 0.4596], ["F", "2i", 0.405, 0.3306, 0.5222], ["F", "2i", 0.4259, 0.9627, 0.806], ["F", "2i", 0.4098, 0.7003, 0.7382], ["F", "2i", 0.4452, 0.2394, 0.8161]], "relaxed_in": "r²SCAN+U+rVV10 (U = 1 eV on Cr)", "starting_structure": "a measured one from the Crystallography Open Database", "slab": {"atoms": 104, "thickness_A": 17.8, "surface_cell": {"a": 8.36, "b": 10.27, "gamma": 98.9}}}, "ground_state": {"method": "r²SCAN+U+rVV10", "program": "dft", "energy_above_hull_meV_per_atom": 3, "magnetic_order": "ferrimagnetic", "kind_of_order_is_decided_in_this_method": false}, "notes_on_the_results": {"notes": ["The slab, or the cell that it's set against, may not have kept the crystal's state of spins and orbitals. So its figures are unreliable, and none is given as a value.", "The remaining notes are on the crystal's structure and ground state.", "The magnetic order is undecided, since the lowest states are too close to rank with confidence."], "on_the_method": {"known_error": "None applies, since it gives no value."}}, "run_times": {"this_property": ["The learned potential PET-OMat, first guess at the structure, which DFT may not use (52 atoms): 23 s on 4 vCPUs (Intel Xeon).", "The learned potential PET-OMat, screening and relaxations of candidate slabs, 6 runs: from 9 s (at most 96 atoms) to 14 min (at most 200 atoms, 15 faces) on 16 vCPUs, summing to 19 min.", "r²SCAN+U+rVV10 relaxation in a fixed cell, 7 runs (spin-polarised): from 4.3 min (104 atoms, 9 k-points, cell with vacuum, 7 steps) to 9.3 min (156 atoms, 9 k-points, cell with vacuum, 6 steps) on 16 vCPUs, summing to 49 min.", "r²SCAN+U+rVV10 relaxation in a fixed cell (156 atoms, 9 k-points, spin-polarised, cell with vacuum, 26 steps): 34 min on 32 vCPUs (Intel Xeon).", "r²SCAN+U+rVV10 single point, 10 runs (spin-polarised): from 41 s (52 atoms, 60 k-points) to 11 min (156 atoms, 16 k-points, cell with vacuum) on 16 vCPUs, summing to 42 min.", "r²SCAN+U+rVV10 single point with band energies, 4 runs (spin-polarised): from 30 s (52 atoms, 12 k-points, bands at 1 k-point) to 16 min (156 atoms, 12 k-points, bands at 14 k-points, cell with vacuum) on 16 vCPUs, summing to 27 min.", "HSE06 single point with band energies (52 atoms, 12 k-points, bands at 2 k-points, spin-polarised): 2.6 min on 32 vCPUs (Intel Xeon).", "HSE06 single point, 2 runs (104 atoms, 4 k-points, spin-polarised, cell with vacuum): 2.0 to 3.4 h each on 32 vCPUs.", "Together these used 229 vCPU-hours.", "These runs were for 3 cuts of its faces together."]}}